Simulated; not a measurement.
{"material": "amorphous Ta₀.₆Si₀.₄O₂.₃ on Ge", "family": "amorphous insulators on silicon, germanium and other cubic channels", "design": {"channel": "Ge", "host": "Ta", "guest": "Si", "share": 0.4, "nitrogen": 0}, "what": "one periodic stack of amorphous Ta₀.₆Si₀.₄O₂.₃ and Ge(001), with two interfaces", "formula": "Ta24Ge88O108Si16", "method": "A stack is periodic, with two abrupt interfaces on Ge(001), and has no native oxide, interlayer, hydrogen or fixed charge. The insulator has just enough extra anions to take the electrons of the faces' cut bonds. The insulator was melted and quenched between the faces by the learned potential PET-MAD, with every mass set to 25 u, under restraints that keep the channel whole, its back bonds free of anions, the anions apart and the film unpolarised. Then r²SCAN relaxed it for up to about eight steps at one k-point, with the channel's inner planes held, and lined up the two sides by the potentials at their atoms. The insulator's edges are medians over 6 cells of the glass alone, which PET-MAD quenched and r²SCAN relaxed. They are from PBE0 with 1/ε∞ of exact exchange, in one snapshot of PET-MAD's zero-point and 300 K vibrations. The channel's edges are HSE06's at r²SCAN's lattice, with the valence edge raised as spin–orbit coupling raises r²SCAN's. The code is our DFT code, but for the channel's lattice and spin–orbit shift and the glass's ε∞, which are VASP's.", "check_against_measurements": {"summary": "This method failed its check, against internal photoemission from one group on 12 channels and photoemission from seven groups on silicon. Between channels, a change in the insulator's conduction edge over the channel's valence edge was 0.68 eV off (root mean square), where 0.5 was allowed and predicting no change gives 0.70. A change of insulator was 0.69 eV off for electrons, against 0.64, and 0.87 for holes, against 0.92. Without silica, both were about twice as far off as predicting no change. Against internal photoemission, the conduction edges of insulators other than silica lay 0.5 eV too low on silicon, on average, and 0.5 eV too high on germanium. Barriers for holes were 0.7 eV too high on average, and Al₂O₃'s and HfO₂'s on silicon 0.9 to 2.3 eV too high. Nine of the alloy channels weren't compared, SiGe among them. The channel's gap, which the barrier for electrons subtracts, is unchecked, as are the density, the permittivity and the bonds.", "properties": {}}, "caveats": ["The potential feels no long-range field, and it sets where the ions near the interface end up, and so the interface's dipole. Melting eight pairs again in r²SCAN moved their mean barriers by up to 0.7 eV, and the standard errors leave that out.", "A stack has a gap if r²SCAN gives it over 0.3 eV at its one k-point. The others are averaged in, and the mean is unsound if they are the majority.", "By our own rule, a cell is partly crystallised if its cations' strongest Bragg peak is over half a perfect crystal's. Glassy ones have 0.15 to 0.4 of it, and some lie between.", "The hybrid's gaps of these glasses can miss those of real films by about 2 eV either way. Silica's is 9.9 eV against a measured 8.9 (Afanas'ev and Stesmans, 2000)."], "this_stack": {"electron_barrier_ev": 1.491, "hole_barrier_ev": 4.271, "r2scan_gap_at_one_k_point_ev": 0.901}, "mean_of_all_stacks": {"electron_barrier_ev": 2.272, "hole_barrier_ev": 3.49, "percent_with_a_gap": 100.0}, "partly_crystallised": false, "strongest_bragg_peak_of_the_cations": 0.179, "mean_atom_of_the_channel_faces": {"bonds_to_insulator_anions": 2.062, "bonds_to_insulator_cations": 0.0, "bonds_along_the_face": 0.0, "share_with_under_four_bonds": 0.0}, "largest_force_left_ev_angstrom": 0.086, "quench_ps": 13.8, "structure_from_learned_potential": {"lattice_angstrom": [[11.361, 0.0, 0.0], [0.0, 11.361, 0.0], [0.0, 0.0, 35.047]], "sites_fractional": [["Ge", 0.0409, 0.0169, 0.4006], ["Ge", 0.2354, 0.233, 0.3944], ["Ge", 0.9967, 0.4851, 0.4064], ["Ge", 0.2931, 0.7566, 0.3965], ["Ge", 0.4815, 0.9748, 0.4006], ["Ge", 0.8139, 0.2486, 0.4113], ["Ge", 0.5436, 0.5051, 0.403], ["Ge", 0.7373, 0.7312, 0.4107], ["Ge", 0.1249, 0.38, 0.3608], ["Ge", 0.3818, 0.1204, 0.3605], ["Ge", 0.1376, 0.8652, 0.3632], ["Ge", 0.4008, 0.6134, 0.3605], ["Ge", 0.653, 0.3574, 0.3682], ["Ge", 0.8929, 0.1185, 0.3623], ["Ge", 0.6358, 0.867, 0.3656], ["Ge", 0.8759, 0.6252, 0.3681], ["Ge", 0.0017, 0.2534, 0.322], ["Ge", 0.2507, 0.9985, 0.3225], ["Ge", 0.9989, 0.7477, 0.3259], ["Ge", 0.2553, 0.5034, 0.3236], ["Ge", 0.5091, 0.2538, 0.3254], ["Ge", 0.752, 0.0009, 0.3255], ["Ge", 0.5085, 0.7546, 0.3224], ["Ge", 0.7562, 0.4985, 0.3257], ["Ge", 0.125, 0.125, 0.2836], ["Ge", 0.375, 0.375, 0.2836], ["Ge", 0.125, 0.625, 0.2836], ["Ge", 0.375, 0.875, 0.2836], ["Ge", 0.625, 0.125, 0.2836], ["Ge", 0.875, 0.375, 0.2836], ["Ge", 0.625, 0.625, 0.2836], ["Ge", 0.875, 0.875, 0.2836], ["Ge", 0.0, 0.0, 0.2431], ["Ge", 0.25, 0.25, 0.2431], ["Ge", 0.0, 0.5, 0.2431], ["Ge", 0.25, 0.75, 0.2431], ["Ge", 0.5, 0.0, 0.2431], ["Ge", 0.75, 0.25, 0.2431], ["Ge", 0.5, 0.5, 0.2431], ["Ge", 0.75, 0.75, 0.2431], ["Ge", 0.125, 0.375, 0.2026], ["Ge", 0.375, 0.125, 0.2026], ["Ge", 0.125, 0.875, 0.2026], ["Ge", 0.375, 0.625, 0.2026], ["Ge", 0.625, 0.375, 0.2026], ["Ge", 0.875, 0.125, 0.2026], ["Ge", 0.625, 0.875, 0.2026], ["Ge", 0.875, 0.625, 0.2026], ["Ge", 0.0, 0.25, 0.1621], ["Ge", 0.25, 0.0, 0.1621], ["Ge", 0.0, 0.75, 0.1621], ["Ge", 0.25, 0.5, 0.1621], ["Ge", 0.5, 0.25, 0.1621], ["Ge", 0.75, 0.0, 0.1621], ["Ge", 0.5, 0.75, 0.1621], ["Ge", 0.75, 0.5, 0.1621], ["Ge", 0.125, 0.125, 0.1216], ["Ge", 0.375, 0.375, 0.1216], ["Ge", 0.125, 0.625, 0.1216], ["Ge", 0.375, 0.875, 0.1216], ["Ge", 0.625, 0.125, 0.1216], ["Ge", 0.875, 0.375, 0.1216], ["Ge", 0.625, 0.625, 0.1216], ["Ge", 0.875, 0.875, 0.1216], ["Ge", 0.9933, 0.0059, 0.0804], ["Ge", 0.2418, 0.2597, 0.0788], ["Ge", 0.9923, 0.507, 0.0799], ["Ge", 0.2423, 0.7582, 0.081], ["Ge", 0.4956, 0.0077, 0.0799], ["Ge", 0.7532, 0.2475, 0.0808], ["Ge", 0.4983, 0.5038, 0.0796], ["Ge", 0.7455, 0.7614, 0.0797], ["Ge", 0.1041, 0.3791, 0.0365], ["Ge", 0.365, 0.1296, 0.0395], ["Ge", 0.1227, 0.8898, 0.0393], ["Ge", 0.3631, 0.6307, 0.0417], ["Ge", 0.6354, 0.3814, 0.0415], ["Ge", 0.8516, 0.1059, 0.0383], ["Ge", 0.6325, 0.8988, 0.0378], ["Ge", 0.8721, 0.6426, 0.0397], ["Ge", 0.9885, 0.223, 0.999], ["Ge", 0.218, 0.0333, 0.9954], ["Ge", 0.0121, 0.7555, 0.9988], ["Ge", 0.2091, 0.538, 1.0], ["Ge", 0.5131, 0.2468, 0.0051], ["Ge", 0.6837, 0.0267, 0.9765], ["Ge", 0.4761, 0.7823, 0.0087], ["Ge", 0.7656, 0.5023, 0.9992], ["O", 0.1411, 0.1285, 0.4163], ["Ta", 0.6789, 0.0563, 0.6404], ["Si", 0.0133, 0.0705, 0.8586], ["O", 0.8389, 0.0863, 0.6561], ["Si", 0.3818, 0.3679, 0.4624], ["O", 0.33, 0.1872, 0.6032], ["O", 0.2497, 0.2905, 0.9006], ["O", 0.4155, 0.8329, 0.8991], ["O", 0.7792, 0.7262, 0.6576], ["O", 0.4137, 0.2532, 0.4903], ["O", 0.1002, 0.5915, 0.7648], ["O", 0.8122, 0.3168, 0.6076], ["O", 0.5499, 0.7663, 0.7854], ["O", 0.5892, 0.4669, 0.8484], ["Ta", 0.0456, 0.4904, 0.73], ["O", 0.507, 0.7406, 0.6504], ["O", 0.9884, 0.0937, 0.903], ["O", 0.1298, 0.7949, 0.5683], ["Ta", 0.3372, 0.4386, 0.6941], ["O", 0.9834, 0.1511, 0.6004], ["O", 0.0663, 0.9694, 0.5142], ["O", 0.3521, 0.595, 0.6874], ["Ta", 0.4497, 0.091, 0.4927], ["O", 0.5146, 0.7111, 0.9662], ["O", 0.2634, 0.7174, 0.6234], ["O", 0.3142, 0.3801, 0.645], ["O", 0.7948, 0.2144, 0.8893], ["O", 0.7269, 0.6161, 0.7731], ["Si", 0.4548, 0.5115, 0.8527], ["O", 0.3205, 0.4812, 0.4822], ["Si", 0.71, 0.0782, 0.5441], ["O", 0.6535, 0.9216, 0.6655], ["O", 0.6636, 0.2585, 0.8217], ["O", 0.891, 0.4739, 0.9698], ["O", 0.0549, 0.0294, 0.6909], ["O", 0.6996, 0.4058, 0.7444], ["O", 0.6061, 0.1711, 0.6713], ["Ta", 0.9233, 0.0634, 0.4878], ["Ta", 0.7587, 0.9134, 0.8441], ["Ta", 0.371, 0.027, 0.6101], ["O", 0.9691, 0.7817, 0.7065], ["O", 0.3173, 0.6488, 0.7746], ["Ta", 0.0861, 0.8883, 0.7212], ["O", 0.4333, 0.8057, 0.7172], ["Ta", 0.9668, 0.3106, 0.8061], ["Ta", 0.7073, 0.3497, 0.8661], ["O", 0.0354, 0.4416, 0.9123], ["Ta", 0.9945, 0.1496, 0.656], ["O", 0.3357, 0.8749, 0.8147], ["O", 0.2872, 0.3169, 0.4329], ["O", 0.9781, 0.1854, 0.5196], ["O", 0.8531, 0.3908, 0.8308], ["O", 0.6286, 0.6195, 0.4229], ["Si", 0.9064, 0.4983, 0.924], ["O", 0.1963, 0.8012, 0.6913], ["Ta", 0.3462, 0.7669, 0.6695], ["Ta", 0.6275, 0.2894, 0.7123], ["O", 0.356, 0.4787, 0.8194], ["O", 0.6035, 0.8532, 0.8574], ["O", 0.5102, 0.0536, 0.4457], ["O", 0.6622, 0.5376, 0.9628], ["O", 0.5733, 0.0688, 0.528], ["O", 0.1247, 0.9843, 0.8484], ["Ta", 0.2004, 0.4469, 0.9063], ["Ta", 0.4128, 0.9571, 0.9343], ["O", 0.917, 0.2468, 0.9545], ["O", 0.4494, 0.6568, 0.8517], ["Ta", 0.9335, 0.6588, 0.6675], ["Si", 0.738, 0.5391, 0.7349], ["O", 0.1149, 0.1454, 0.9843], ["O", 0.2028, 0.409, 0.7211], ["O", 0.6558, 0.1759, 0.7501], ["O", 0.2001, 0.5637, 0.8682], ["Ta", 0.1656, 0.8787, 0.809], ["O", 0.9127, 0.6384, 0.9149], ["O", 0.529, 0.0359, 0.6082], ["O", 0.1514, 0.2153, 0.6462], ["O", 0.3212, 0.9957, 0.4989], ["O", 0.857, 0.1931, 0.7871], ["O", 0.5747, 0.293, 0.8965], ["O", 0.8354, 0.1639, 0.4544], ["O", 0.829, 0.8401, 0.8893], ["Ta", 0.4219, 0.2759, 0.9135], ["Ta", 0.2057, 0.558, 0.8135], ["O", 0.7942, 0.0016, 0.5149], ["O", 0.6266, 0.1713, 0.9803], ["O", 0.5004, 0.4142, 0.4424], ["O", 0.9771, 0.3994, 0.5592], ["Ta", 0.6394, 0.7547, 0.6837], ["O", 0.8752, 0.5509, 0.7184], ["O", 0.9843, 0.9787, 0.4454], ["O", 0.6963, 0.8117, 0.7321], ["O", 0.02, 0.7417, 0.6305], ["O", 0.7469, 0.7521, 0.9544], ["O", 0.7562, 0.2139, 0.541], ["O", 0.6909, 0.0338, 0.8112], ["O", 0.1077, 0.5699, 0.5951], ["O", 0.6455, 0.5958, 0.7039], ["Si", 0.6875, 0.7529, 0.7741], ["O", 0.0362, 0.9126, 0.7726], ["O", 0.1077, 0.4237, 0.8134], ["O", 0.8999, 0.3733, 0.4231], ["O", 0.4722, 0.3548, 0.7117], ["O", 0.0686, 0.5614, 0.6812], ["Ta", 0.1931, 0.5892, 0.4784], ["O", 0.3065, 0.9491, 0.569], ["Si", 0.1341, 0.7065, 0.6048], ["O", 0.1414, 0.725, 0.8216], ["O", 0.3419, 0.9378, 0.6525], ["O", 0.7202, 0.3657, 0.6736], ["Si", 0.8644, 0.7676, 0.9273], ["O", 0.7965, 0.4483, 0.9001], ["O", 0.9828, 0.3541, 0.7523], ["O", 0.1171, 0.6513, 0.9815], ["O", 0.1872, 0.3565, 0.5826], ["O", 0.7875, 0.815, 0.4458], ["Si", 0.6337, 0.6674, 0.9468], ["O", 0.5753, 0.9642, 0.9452], ["O", 0.0406, 0.1943, 0.8365], ["Si", 0.5184, 0.7559, 0.8768], ["O", 0.9423, 0.3024, 0.6693], ["O", 0.2355, 0.8832, 0.7547], ["Ta", 0.1954, 0.8874, 0.5287], ["O", 0.7805, 0.8092, 0.8041], ["O", 0.4211, 0.1102, 0.9085], ["Si", 0.7189, 0.1625, 0.7935], ["Ta", 0.3906, 0.789, 0.7708], ["O", 0.2558, 0.492, 0.9535], ["O", 0.2474, 0.6613, 0.4326], ["O", 0.7362, 0.0398, 0.5873], ["Si", 0.2396, 0.2867, 0.6189], ["O", 0.2088, 0.7498, 0.4989], ["O", 0.1395, 0.5201, 0.5255], ["O", 0.0639, 0.5303, 0.4506], ["O", 0.8993, 0.0049, 0.8411], ["Si", 0.8715, 0.1523, 0.9229], ["O", 0.6047, 0.672, 0.902], ["O", 0.8, 0.0437, 0.9435], ["Ta", 0.9031, 0.253, 0.566], ["O", 0.3883, 0.8917, 0.9863], ["O", 0.2553, 0.0056, 0.9471], ["O", 0.8751, 0.516, 0.6414], ["O", 0.379, 0.8699, 0.4183], ["O", 0.4304, 0.3052, 0.9652], ["Si", 0.1046, 0.4626, 0.5657], ["O", 0.9621, 0.8245, 0.956], ["O", 0.3973, 0.4472, 0.891], ["Si", 0.8363, 0.3822, 0.6481]]}, "structure_after_r2scan": {"lattice_angstrom": [[11.361, 0.0, 0.0], [0.0, 11.361, 0.0], [0.0, 0.0, 35.047]], "sites_fractional": [["Ge", 0.0418, 0.0146, 0.4005], ["Ge", 0.2324, 0.2281, 0.3955], ["Ge", 0.9906, 0.4745, 0.405], ["Ge", 0.2919, 0.7511, 0.3977], ["Ge", 0.4774, 0.9683, 0.4004], ["Ge", 0.8097, 0.2442, 0.4104], ["Ge", 0.5442, 0.5035, 0.4049], ["Ge", 0.7351, 0.7294, 0.4136], ["Ge", 0.1244, 0.3743, 0.361], ["Ge", 0.3802, 0.1177, 0.3616], ["Ge", 0.1366, 0.8605, 0.3643], ["Ge", 0.4001, 0.6091, 0.3619], ["Ge", 0.6496, 0.3562, 0.369], ["Ge", 0.8923, 0.1143, 0.3624], ["Ge", 0.6353, 0.8622, 0.3671], ["Ge", 0.8728, 0.6228, 0.37], ["Ge", 0.9996, 0.2508, 0.3217], ["Ge", 0.2488, 0.996, 0.3228], ["Ge", 0.9966, 0.7447, 0.3258], ["Ge", 0.254, 0.5015, 0.3236], ["Ge", 0.5074, 0.2518, 0.3254], ["Ge", 0.7489, 0.9975, 0.3252], ["Ge", 0.5064, 0.7521, 0.3229], ["Ge", 0.7552, 0.4969, 0.3259], ["Ge", 0.125, 0.125, 0.2836], ["Ge", 0.375, 0.375, 0.2836], ["Ge", 0.125, 0.625, 0.2836], ["Ge", 0.375, 0.875, 0.2836], ["Ge", 0.625, 0.125, 0.2836], ["Ge", 0.875, 0.375, 0.2836], ["Ge", 0.625, 0.625, 0.2836], ["Ge", 0.875, 0.875, 0.2836], ["Ge", 0.0, 0.0, 0.2431], ["Ge", 0.25, 0.25, 0.2431], ["Ge", 0.0, 0.5, 0.2431], ["Ge", 0.25, 0.75, 0.2431], ["Ge", 0.5, 0.0, 0.2431], ["Ge", 0.75, 0.25, 0.2431], ["Ge", 0.5, 0.5, 0.2431], ["Ge", 0.75, 0.75, 0.2431], ["Ge", 0.125, 0.375, 0.2026], ["Ge", 0.375, 0.125, 0.2026], ["Ge", 0.125, 0.875, 0.2026], ["Ge", 0.375, 0.625, 0.2026], ["Ge", 0.625, 0.375, 0.2026], ["Ge", 0.875, 0.125, 0.2026], ["Ge", 0.625, 0.875, 0.2026], ["Ge", 0.875, 0.625, 0.2026], ["Ge", 0.0, 0.25, 0.1621], ["Ge", 0.25, 0.0, 0.1621], ["Ge", 0.0, 0.75, 0.1621], ["Ge", 0.25, 0.5, 0.1621], ["Ge", 0.5, 0.25, 0.1621], ["Ge", 0.75, 0.0, 0.1621], ["Ge", 0.5, 0.75, 0.1621], ["Ge", 0.75, 0.5, 0.1621], ["Ge", 0.125, 0.125, 0.1216], ["Ge", 0.375, 0.375, 0.1216], ["Ge", 0.125, 0.625, 0.1216], ["Ge", 0.375, 0.875, 0.1216], ["Ge", 0.625, 0.125, 0.1216], ["Ge", 0.875, 0.375, 0.1216], ["Ge", 0.625, 0.625, 0.1216], ["Ge", 0.875, 0.875, 0.1216], ["Ge", 0.991, 0.0067, 0.0813], ["Ge", 0.2402, 0.2599, 0.0794], ["Ge", 0.9924, 0.5059, 0.0804], ["Ge", 0.242, 0.7561, 0.0819], ["Ge", 0.4955, 0.0057, 0.081], ["Ge", 0.7527, 0.2465, 0.0816], ["Ge", 0.4969, 0.5034, 0.0812], ["Ge", 0.7458, 0.7601, 0.081], ["Ge", 0.1005, 0.3753, 0.0366], ["Ge", 0.3612, 0.1244, 0.0412], ["Ge", 0.1168, 0.8843, 0.0411], ["Ge", 0.3597, 0.624, 0.0428], ["Ge", 0.6296, 0.3776, 0.0434], ["Ge", 0.8468, 0.1029, 0.039], ["Ge", 0.6288, 0.8916, 0.0393], ["Ge", 0.8676, 0.6382, 0.0408], ["Ge", 0.9849, 0.2181, 0.0013], ["Ge", 0.2139, 0.0264, 0.9993], ["Ge", 0.0059, 0.7507, 0.0006], ["Ge", 0.2041, 0.5345, 0.0025], ["Ge", 0.5085, 0.2409, 0.0084], ["Ge", 0.679, 0.0204, 0.9819], ["Ge", 0.4719, 0.7756, 0.0124], ["Ge", 0.7583, 0.4974, 0.0022], ["O", 0.1381, 0.1259, 0.4189], ["Ta", 0.6593, 0.0396, 0.6403], ["Si", 0.9997, 0.053, 0.8596], ["O", 0.8195, 0.0675, 0.6559], ["Si", 0.3783, 0.3629, 0.463], ["O", 0.2803, 0.1575, 0.6031], ["O", 0.2388, 0.2816, 0.9063], ["O", 0.4077, 0.8213, 0.9031], ["O", 0.7615, 0.7106, 0.6597], ["O", 0.4068, 0.2463, 0.4905], ["O", 0.0867, 0.568, 0.7651], ["O", 0.7929, 0.2989, 0.6089], ["O", 0.5323, 0.7521, 0.7866], ["O", 0.5779, 0.4542, 0.8511], ["Ta", 0.0305, 0.4709, 0.7297], ["O", 0.4888, 0.7178, 0.6499], ["O", 0.9766, 0.0754, 0.9042], ["O", 0.1131, 0.7958, 0.5701], ["Ta", 0.3212, 0.4176, 0.6929], ["O", 0.9668, 0.1396, 0.6018], ["O", 0.0516, 0.958, 0.5142], ["O", 0.3325, 0.575, 0.6869], ["Ta", 0.4356, 0.0824, 0.492], ["O", 0.5061, 0.7078, 0.9686], ["O", 0.2402, 0.6955, 0.6234], ["O", 0.3041, 0.3544, 0.6441], ["O", 0.7844, 0.2015, 0.8926], ["O", 0.7094, 0.6017, 0.7739], ["Si", 0.4436, 0.4989, 0.8548], ["O", 0.3178, 0.4738, 0.4848], ["Si", 0.6916, 0.0595, 0.5441], ["O", 0.6287, 0.9037, 0.6644], ["O", 0.6498, 0.2433, 0.8261], ["O", 0.8818, 0.4617, 0.9728], ["O", 0.0369, 0.0154, 0.691], ["O", 0.688, 0.3896, 0.7458], ["O", 0.598, 0.1524, 0.6754], ["Ta", 0.9048, 0.0493, 0.4862], ["Ta", 0.744, 0.8987, 0.845], ["Ta", 0.3527, 0.0092, 0.6087], ["O", 0.9539, 0.7638, 0.7073], ["O", 0.303, 0.6311, 0.7755], ["Ta", 0.069, 0.8735, 0.7204], ["O", 0.4182, 0.7826, 0.7163], ["Ta", 0.9523, 0.2939, 0.8082], ["Ta", 0.6958, 0.3365, 0.8697], ["O", 0.027, 0.4347, 0.9156], ["Ta", 0.9717, 0.1379, 0.6571], ["O", 0.3193, 0.8579, 0.8143], ["O", 0.2798, 0.3178, 0.4338], ["O", 0.9575, 0.1675, 0.521], ["O", 0.8421, 0.3751, 0.8338], ["O", 0.6268, 0.6168, 0.4263], ["Si", 0.8965, 0.4872, 0.9271], ["O", 0.1819, 0.7867, 0.6915], ["Ta", 0.3275, 0.7449, 0.6678], ["Ta", 0.6096, 0.2748, 0.714], ["O", 0.3447, 0.4652, 0.8217], ["O", 0.5903, 0.84, 0.8594], ["O", 0.5019, 0.0465, 0.4462], ["O", 0.6533, 0.5332, 0.9665], ["O", 0.5546, 0.0536, 0.5287], ["O", 0.1091, 0.9649, 0.849], ["Ta", 0.192, 0.439, 0.9089], ["Ta", 0.4055, 0.9455, 0.9389], ["O", 0.9157, 0.2333, 0.9557], ["O", 0.4372, 0.6442, 0.8548], ["Ta", 0.9174, 0.6423, 0.6675], ["Si", 0.7225, 0.5236, 0.7358], ["O", 0.1149, 0.142, 0.9892], ["O", 0.1867, 0.389, 0.7199], ["O", 0.6349, 0.1654, 0.754], ["O", 0.1894, 0.5542, 0.8696], ["Ta", 0.1497, 0.8607, 0.8088], ["O", 0.8988, 0.6275, 0.9184], ["O", 0.5069, 0.05, 0.611], ["O", 0.1218, 0.2193, 0.6501], ["O", 0.3038, 0.991, 0.4992], ["O", 0.8403, 0.1783, 0.7895], ["O", 0.5663, 0.2851, 0.9014], ["O", 0.8214, 0.1562, 0.4548], ["O", 0.8172, 0.8274, 0.8905], ["Ta", 0.4116, 0.2665, 0.9176], ["Ta", 0.1924, 0.5407, 0.8155], ["O", 0.7769, 0.9869, 0.5147], ["O", 0.6239, 0.1662, 0.9849], ["O", 0.4975, 0.4098, 0.4438], ["O", 0.9552, 0.3865, 0.5591], ["Ta", 0.6188, 0.7373, 0.6841], ["O", 0.8597, 0.5359, 0.7198], ["O", 0.9782, 0.9745, 0.4447], ["O", 0.6759, 0.7971, 0.7325], ["O", 0.0011, 0.7296, 0.631], ["O", 0.7369, 0.747, 0.9569], ["O", 0.736, 0.1965, 0.5438], ["O", 0.6742, 0.0207, 0.8138], ["O", 0.0782, 0.564, 0.5914], ["O", 0.6277, 0.5804, 0.7056], ["Si", 0.6694, 0.7383, 0.7746], ["O", 0.0214, 0.8969, 0.7723], ["O", 0.096, 0.4068, 0.8166], ["O", 0.8975, 0.3646, 0.4251], ["O", 0.4542, 0.3385, 0.714], ["O", 0.0521, 0.5474, 0.6814], ["Ta", 0.1872, 0.5765, 0.4778], ["O", 0.3069, 0.9231, 0.5671], ["Si", 0.1118, 0.697, 0.6031], ["O", 0.1235, 0.7073, 0.8214], ["O", 0.3289, 0.9147, 0.6504], ["O", 0.6927, 0.3577, 0.674], ["Si", 0.8539, 0.759, 0.9294], ["O", 0.7871, 0.435, 0.9033], ["O", 0.9712, 0.3378, 0.7546], ["O", 0.1111, 0.6466, 0.9845], ["O", 0.1638, 0.3499, 0.5844], ["O", 0.7832, 0.808, 0.4506], ["Si", 0.6242, 0.6614, 0.9494], ["O", 0.5659, 0.9595, 0.951], ["O", 0.0282, 0.1772, 0.838], ["Si", 0.5063, 0.7434, 0.8798], ["O", 0.9105, 0.2855, 0.6732], ["O", 0.2197, 0.8662, 0.7547], ["Ta", 0.1822, 0.8775, 0.5276], ["O", 0.7627, 0.795, 0.8046], ["O", 0.4123, 0.1017, 0.9145], ["Si", 0.7016, 0.1503, 0.7961], ["Ta", 0.3738, 0.7718, 0.7699], ["O", 0.248, 0.4893, 0.9553], ["O", 0.2516, 0.6588, 0.4361], ["O", 0.7123, 0.0146, 0.5873], ["Si", 0.2123, 0.2727, 0.6195], ["O", 0.1915, 0.7361, 0.5014], ["O", 0.1255, 0.5009, 0.5238], ["O", 0.0622, 0.523, 0.4484], ["O", 0.8844, 0.9906, 0.8419], ["Si", 0.8639, 0.1386, 0.9254], ["O", 0.5939, 0.6605, 0.9047], ["O", 0.7923, 0.0331, 0.9474], ["Ta", 0.8857, 0.2378, 0.5659], ["O", 0.3818, 0.8862, 0.9915], ["O", 0.2471, 0.9923, 0.9511], ["O", 0.8559, 0.4993, 0.6429], ["O", 0.3754, 0.8657, 0.4197], ["O", 0.4229, 0.2995, 0.9687], ["Si", 0.0827, 0.4515, 0.5639], ["O", 0.9536, 0.816, 0.9574], ["O", 0.3858, 0.4363, 0.8933], ["Si", 0.8112, 0.3663, 0.649]]}, "definitions": "The barrier for holes is the channel's valence edge less the insulator's, and that for electrons is the insulator's conduction edge less the channel's. By our own rule, the glass's valence edge passes over one filled level for every 20 anions, which in oxides usually puts it 0.2 to 0.7 eV under the highest, and with nitrogen can put it further. Its conduction edge passes over up to as many empty levels that are spread over fewer than ten atoms.", "run_times": ["r²SCAN and HSE06 on the channel's crystal in our DFT code (8 atoms): 44 s on 16 vCPUs (Intel Xeon).", "melt, quench and vibrations of the glass with PET-MAD, 6 runs (99 atoms): 1,942 to 2,043 s each on 4 vCPUs (AMD EPYC).", "r²SCAN relaxation of the glass in our DFT code, 6 runs (99 atoms): 217 to 488 s each on 16 vCPUs (AMD EPYC, Intel Xeon).", "levels of the glass in our DFT code, once with HSE06 and twice with dielectric-dependent PBE0, 6 runs (99 atoms): 219 to 528 s each on 16 vCPUs (AMD EPYC, Intel Xeon).", "melt and quench of the insulator on the channel with PET-MAD, 10 runs (236 atoms): 1,180 to 1,805 s each on 16 vCPUs (AMD EPYC).", "r²SCAN relaxation of the stack in our DFT code, 10 runs (236 atoms): 239 to 751 s each on 16 vCPUs (AMD EPYC, Intel Xeon)."]}